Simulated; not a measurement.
{"formula": "Ga3O3(PO4)", "space_group": "R3m", "property": "point defect", "of": {"defect": "O vacancy", "site": ["O", "9b", 0.2265, 0.7735, 0.1965]}, "method": {"name": "HSE06 supercell at one k-point, with the atoms held where r²SCAN left them after a search in PBEsol, and corrected for its size", "program": "VASP 6.6.1, with our DFT code for the band gap and the permittivities, and pydefect 0.10.1 for the correction", "known_error": "Seven anion vacancies' levels were 0.5 eV from measured ones on average."}, "notes": ["Only the nearest neighbours are listed, so longer bonds may be left out.", "The remaining notes are on the crystal's structure and ground state.", "The gap in r²SCAN is typically 20 to 30% too narrow, by our tests."], "caution": "Some of these results are doubtful; see the notes after them.", "structure": {"cell": {"a": 7.904, "c": 6.739}, "sites": [["Ga", "9b", 0.1299, 0.8701, 0], ["P", "3a", 0, 0, 0.5894], ["O", "3a", 0, 0, 0.8238], ["O", "9b", 0.207, 0.793, 0.772], ["O", "9b", 0.2265, 0.7735, 0.1965]], "relaxed_in": "r²SCAN", "starting_structure": "a measured one from the Crystallography Open Database"}, "values": {"host_band_gap_eV": 5.43, "stable_charges": [2, 0], "further_charges_may_be_stable": true, "transition_levels": [{"charges": "+2/0", "above_valence_band_eV": 3.28, "below_conduction_band_eV": 2.15}]}, "ground_state": {"method": "r²SCAN", "program": "our DFT code", "energy_above_hull_meV_per_atom": 0, "magnetic_order": "none"}, "notes_on_the_results": {"notes": ["Charges from +2 to 0 were calculated, in a supercell of 88 atoms whose images lie 10.2 Å apart. There, at one mean-value k-point, away from Γ, VASP relaxed seven defect structures with PBEsol, and then, with r²SCAN, the best at each charge that the defect held. A relaxation stops, often at its first step in the second functional, once it is predicted to gain under 4 meV more in the first or 8 meV in the second, and that gain is counted. One that runs out of steps may have up to 50 meV left. The size correction (after Kumagai and Oba) uses a static permittivity of 7.6 to 9.4 by axis. Of three sites it is on the one that is lowest at a charge of +2, by 0.62 and 2.08 eV in PBEsol. Its other charges were started only there, and on another site its levels may differ.", "VASP then ran HSE06 on three of the defect's structures and on the perfect cell, with the atoms held. Those are the states that were stable in r²SCAN or might become so, and the hybrid hasn't tested any other charge. The valence-band top is the perfect cell's highest level, moved by r²SCAN's step from its k-point to the true top, and the gap of 5.4 eV is HSE06's by our DFT code.", "As the Fermi level rises through the gap, the defect's charge goes from +2 to 0. (+2/0) lies 3.28 eV above the valence-band top and 2.15 eV below the conduction-band bottom. It takes more than one electron at once (negative U), and there the charge +1 lies 1.15 eV higher. No negative state was found to be stable in the gap.", "Counting from the valence-band top, the study from r²SCAN's energies, in the same gap, has (+2/0) at 3.12 eV.", "At a charge of +2, one P atom nearby moves 1.0 Å away from the site, and then has 4 O at 1.49 to 1.64 Å. At a charge of 0, its nearest P (at first 1.52 Å away) moves about 0.25 Å inwards.", "No run was made at a negative charge, since the search stops where PBEsol shows no level of the defect's own for more electrons, so such a state isn't ruled out.", "HSE06 often makes so wide a gap too narrow, by a few tenths of an eV or, in the widest, by over 2 eV, so levels may lie further from one edge or both than is given, and one just inside the true gap may be missed."]}, "run_times": {"this_property": ["Our DFT code, r²SCAN single point (11 atoms, 100 k-points): 9 s on 4 vCPUs (AMD EPYC).", "Our DFT code, HSE06 single point with band energies (11 atoms, 54 k-points, bands at 3 k-points): 27 s on 16 vCPUs (AMD EPYC).", "Our DFT code, r²SCAN single point with band energies (11 atoms, 160 k-points, bands at 4 k-points): 14 s on 4 vCPUs (AMD EPYC).", "Our DFT code, r²SCAN DFPT Γ-point phonons, permittivity and Born charges with their ground state (11 atoms, 100 k-points, further k-points of its own for the field's response): 19 s on 16 vCPUs (AMD EPYC).", "pydefect, finite-size charge corrections, 10 runs: 2 to 3 s each on 4 vCPUs, summing to 22 s.", "Its runs, timed or not, include those on the perfect crystal, and the semilocal search for the defect's structures."]}}